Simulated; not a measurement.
{"formula": "Y7C2NI12", "space_group": "P-1", "property": "orbital make-up of the electronic states", "method": {"name": "r²SCAN+rVV10, with Löwdin's projections of the states", "program": "our DFT code", "known_error": "In our tests on 61 crystals, our DFT code and VASP agreed within 0.05 eV on a centre and 1 point on a share nine times in ten, but another choice of orbitals often changes a share by 10 to 60% of itself, and typically moves a centre by 0.1 eV, or by 0.3 for an early metal's d and 0.7 for a metal's p."}, "notes": ["Our DFT code projects the states on free atoms' orbitals, made orthogonal by Löwdin's method, and our own script averages over energy, so counts and shares are approximate.", "A shell's centre is the mean energy of the middle 80% of its filled states, over all its element's atoms, and its marks are the means around their 10% and 90% points. Its count includes its share of the bonds, so a formally empty shell has one too.", "What a shell has below the lowest energy that is counted, as in the 2s bands of N, O and F, is left out, so its count can be short.", "Energies are from the valence-band top, and states are counted down to −12 eV. A shell may have gaps between its marks, so its centre is a mean and needn't be a level. Weight in a distant band can pull a mark far out, and the centre too.", "The shares of the highest filled and the lowest empty state are means over any states that are degenerate with them. Those within 0.3 eV can differ, since a flatter band nearby can outweigh that state.", "The rest of the states lies in shells that aren't named, such as most elements' outer s, or in no orbital, as between the atoms. Most metals' empty p shells aren't projected on, so their neighbours' counts and shares take in part of that weight.", "The d shell of Y is wide enough to take in part of the neighbours' states, so its weight in the filled states can be too high.", "These states are calculated without spin–orbit coupling, which would split I 5p.", "The remaining notes are on the crystal's structure and ground state.", "The gap of a halide in r²SCAN+rVV10 is typically 25 to 35% too narrow, by our tests."], "values": {"filled_shells": {"Y 4d": {"electrons_per_atom": 1.6, "centre_eV": -2.59, "lower_mark_eV": -4.4, "upper_mark_eV": -0.1}, "C 2p": {"electrons_per_atom": 3.1, "centre_eV": -2.98, "lower_mark_eV": -5.3, "upper_mark_eV": -0.1}, "N 2p": {"electrons_per_atom": 4.1, "centre_eV": -2.69, "lower_mark_eV": -4.0, "upper_mark_eV": -1.5}, "I 5p": {"electrons_per_atom": 5.3, "centre_eV": -2.7, "lower_mark_eV": -4.0, "upper_mark_eV": -1.5}}, "shares_within_0.3_eV_of_the_valence_band_top_percent": {"Y 4d": 56, "C 2p": 33, "I 5p": 9, "N 2p": 1, "the rest": 2}, "shares_within_0.3_eV_of_the_conduction_band_bottom_percent": {"Y 4d": 89, "I 5p": 6, "N 2p": 1, "the rest": 3}, "shares_of_the_highest_filled_state_percent": {"Y 4d": 53, "C 2p": 35, "I 5p": 10, "N 2p": 1, "the rest": 2}, "shares_of_the_lowest_empty_state_percent": {"Y 4d": 90, "I 5p": 5, "N 2p": 1, "the rest": 4}}, "structure": {"cell": {"a": 9.733, "b": 10.329, "c": 16.775, "alpha": 101.3, "beta": 92.84, "gamma": 112.81}, "sites": [["Y", "2i", 0.0188, 0.43, 0.1793], ["Y", "2i", 0.0492, 0.25, 0.6906], ["Y", "2i", 0.1432, 0.4516, 0.9802], ["Y", "2i", 0.1617, 0.5415, 0.3874], ["Y", "2i", 0.2198, 0.761, 0.1495], ["Y", "2i", 0.3702, 0.8876, 0.357], ["Y", "2i", 0.439, 0.568, 0.2358], ["C", "2i", 0.1365, 0.6808, 0.2843], ["C", "2i", 0.2566, 0.6384, 0.2662], ["N", "2i", 0.0593, 0.5487, 0.0842], ["I", "2i", 0.0449, 0.139, 0.8509], ["I", "2i", 0.0655, 0.7549, 0.6963], ["I", "2i", 0.112, 0.3993, 0.5489], ["I", "2i", 0.1602, 0.0322, 0.4136], ["I", "2i", 0.2064, 0.8255, 0.9692], ["I", "2i", 0.2296, 0.2862, 0.109], ["I", "2i", 0.2913, 0.5344, 0.8123], ["I", "2i", 0.3222, 0.1498, 0.662], ["I", "2i", 0.3756, 0.8016, 0.5208], ["I", "2i", 0.4093, 0.4267, 0.376], ["I", "2i", 0.4553, 0.0636, 0.2307], ["I", "2i", 0.4767, 0.6825, 0.0745]], "relaxed_in": "r²SCAN+rVV10", "starting_structure": "a measured one from the Crystallography Open Database"}, "ground_state": {"method": "r²SCAN+rVV10", "program": "our DFT code", "energy_above_hull_meV_per_atom": 0, "magnetic_order": "none"}, "run_times": {"this_property": ["Our DFT code, r²SCAN+rVV10 single point with density of states (44 atoms, 3×3×3 k-mesh, 168-point k-mesh for the density of states): 8.0 min on 16 vCPUs (AMD EPYC)."]}}